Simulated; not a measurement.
{"formula": "CrAsO4", "space_group": "I4_1md", "property": "a calculation that gave no result", "of": {"calculation": "magnetocrystalline anisotropy", "settings": {"functional": "r2SCAN", "self-consistent": false}}, "method": {"name": "magnetocrystalline anisotropy, for the crystal as relaxed in r²SCAN+U (U = 1 eV on Cr)", "program": "dft"}, "notes": ["The remaining notes are on the crystal's structure and ground state.", "In our tests on oxides, the gap in r²SCAN with a U missed measured ones by 0.5 eV on average, and was about as often too wide as too narrow.", "r²SCAN+U can choose the wrong magnetic order, or give one to a crystal that really has none."], "caution": "The crystal's structure or ground state is in some doubt; see the notes after the results.", "structure": {"cell": {"a": 6.278, "c": 5.844}, "sites": [["Cr", "4a", 0, 0, 0], ["As", "4a", 0, 0, 0.4829], ["O", "8b", 0, 0.1903, 0.7266], ["O", "8b", 0, 0.1907, 0.2587]], "relaxed_in": "r²SCAN+U (U = 1 eV on Cr)", "starting_structure": "a calculated one from the Open Quantum Materials Database"}, "ground_state": {"method": "r²SCAN+U", "program": "dft", "energy_above_hull_meV_per_atom": 26, "magnetic_order": "antiferromagnetic"}, "notes_on_the_results": {"notes": ["The anisotropy is not settled, since spin–orbit coupling cants the spins or mixes the levels too strongly for second variation to hold. Second variation gives K = 538.40 MJ/m³, which isn't given as a value. Spin–orbit coupling is added to the collinear state by second variation. In r²SCAN the spin moments within atomic spheres are Cr ±2.33 μB. This calculation leaves out the U, so its moments and gap differ from the ground state's. Without spin–orbit coupling, and on a rough k-mesh, the gap is about 0.6 eV. The finest k-mesh has 600 points, with 131 empty bands and a smearing of 0.05 eV.", "The remaining notes are on the crystal's structure and ground state.", "The crystal lies 26 meV per atom above another structure of this formula, one from our own calculations in space group Pbcn.", "Another structure of this formula, one from the Materials Project in space group Imma, lies 9 meV per atom below the crystal."]}, "run_times": {"this_calculation": ["r²SCAN single point with force-theorem magnetic anisotropy, 2 runs (24 atoms, 75 k-points, spin-polarised): 83 s and 8.1 min (600-point k-mesh for the non-self-consistent bands) on 16 vCPUs (Intel Xeon).", "pymatgen, Ewald sums of magnetic dipoles: 1 s on 4 vCPUs (Intel Xeon).", "Together these used 2.5 vCPU-hours."]}}